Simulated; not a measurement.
{"formula": "Hf2MnCoIr2Al2", "space_group": "P-4m2", "property": "magnetocrystalline anisotropy and orbital moments", "method": {"name": "r²SCAN with spin–orbit coupling, in the projected form, by second variation, summed by tetrahedra", "program": "dft", "known_error": "On 20 ferromagnetic metals in our tests, given their measured structures and orders, it had the measured easy direction for 16 and the anisotropy constant within a factor of two for 10, but another order can reverse its sign. r²SCAN has no unique form for spins that can tilt. On 60 random magnets with small cells, in the DFT code but with smearing, older PAW data and coarser k-meshes, the spin–orbit part in its multicollinear form, which we trust less, differed from the projected form's by a median of 21%, and had the other sign for 6. In the projected form, second variation came within 10% of self-consistent runs for 56 of the 58 of those that had both."}, "notes": ["In the calculated order, spins are parallel out to 4.40 Å, and opposed in all of the Co–Mn pairs at 4.44 Å and in none of the Co–Co pairs at 6.22 Å. The real crystal's pattern can be another.", "With so heavy an element, second variation can be a third off a self-consistent result.", "The anisotropy is for 0 K, and includes the dipolar energy. We haven't tested the orbital moments against measurements.", "An element's sites are numbered as they come in the structure.", "The remaining notes are on the crystal's structure and ground state.", "r²SCAN puts the magnetic metals Cr, Fe and Co too low in energy beside many of their compounds, so one that has been made can seem unstable, most of all where that element is among its competing phases.", "r²SCAN can give a metal moments that are too large, or that the real one lacks, and can choose the wrong order."], "structure": {"cell": {"a": 4.395, "c": 6.344}, "sites": [["Hf", "2g", 0, 0.5, 0.2568], ["Mn", "1a", 0, 0, 0], ["Co", "1c", 0.5, 0.5, 0.5], ["Ir", "1b", 0.5, 0.5, 0], ["Ir", "1d", 0, 0, 0.5], ["Al", "2g", 0, 0.5, 0.7417]], "relaxed_in": "r²SCAN", "starting_structure": "a calculated one from the Open Quantum Materials Database"}, "values": {"anisotropy_constant_MJ_per_m3": -5.68, "anisotropy_energy_meV_per_magnetic_atom": -2.2, "easy_plane_at_right_angles_to": "c", "direction_is_clear_of_the_k_point_error": true, "spin_magnetisation_T": 0.19, "orbital_moments_μB": {"spins along c": {"Hf": -0.009, "Mn": 0.01, "Co": 0.049, "Ir1": 0.026, "Ir2": 0.016}, "spins along a": {"Hf": -0.016, "Mn": 0.012, "Co": 0.05, "Ir1": 0.008, "Ir2": -0.01}}}, "ground_state": {"method": "r²SCAN", "program": "dft", "energy_above_hull_meV_per_atom": 34, "magnetic_order": "ferrimagnetic"}, "notes_on_the_results": {"notes": ["Spin–orbit coupling is added to the collinear state by second variation. In r²SCAN the spin moments within atomic spheres are Hf −0.04, Mn 3.66, Co −1.63, Ir1 0.09 μB. The magnetic atoms are taken to be those of Mn and Co.", "The spins lie in the plane at right angles to c. Along c they cost 2.17 meV per magnetic atom more, so K = −5.68 MJ/m³, to within about 0.20 from the k-points and how they are summed.", "In meV per magnetic atom, the energy along a less that along c is made of −2.00 from spin–orbit coupling in second variation with smearing, −0.15 from removing the smearing and −0.02 from the dipolar fields between the atoms (without a sample's shape). Half the change in each element's spin–orbit energy is Hf −0.44, Mn −0.01, Co −0.02, Ir −1.24, Al +0.01. That splits what two elements cause together equally between them, and would add up to the first part if second order were exact.", "Orbital moments are means over a site's atoms, projected on orthogonalised (Löwdin) atomic orbitals, in second variation, and positive where parallel to the atom's spin.", "The anisotropy field 2|K|/M would be 74.4 T, but no field, magnetic hardness or energy product is given as a value where μ₀M is under 0.2 T.", "The dipolar part is summed over the spin density of the run without spin–orbit coupling. It leaves out each atom's field on itself, taking an atom to be all the points that lie nearest to it.", "In its projected form, r²SCAN sees the spin density only along the direction that is being tested, so a tilt of the spins away from that direction has no exchange field.", "The finest k-mesh has 3,456 points. The directions' energies are summed on it by tetrahedra, which have no smearing but converge more slowly with the k-mesh. The density, the spin and orbital moments and the elements' shares have a Gaussian smearing of 0.1 eV. The PAW data and the cutoff, of 627 eV, are the defaults of the DFT code."]}, "run_times": {"this_property": ["r²SCAN single point (8 atoms, 432 k-points, spin-polarised): 72 s on 4 vCPUs (Intel Xeon).", "NumPy and SciPy, dipolar sum over the spin density: 6 s on 4 vCPUs (Intel Xeon).", "r²SCAN single point with force-theorem magnetic anisotropy, continued from the converged state (8 atoms, 432 k-points, 3,456-point k-mesh for the non-self-consistent bands, spin-polarised): 11 min on 4 vCPUs (Intel Xeon).", "Together these used 50 vCPU-minutes."]}}